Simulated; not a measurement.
{"formula": "Ba5Sb4", "space_group": "Cmce", "property": "point defect", "of": {"defect": "Ge on Sb's site", "site": ["Sb", "8f", 0, 0.1129, 0.6127]}, "method": {"name": "DD-RSH-CAM supercell at one k-point, with the atoms held where r²SCAN+rVV10 left them after a search in PBEsol, and corrected for its size", "program": "Our DFT code for the hybrid's energies, with VASP 6.6.1 for the search and the defect's orbitals, our DFT code for the band gap and the permittivities, and pydefect 0.10.1 for the correction", "known_error": "Four deep acceptors' levels were 0.4 to 1.2 eV deeper than measured. Those checks against measurement, and any on this hybrid's levels in the notes, took its energies from VASP, and weren't repeated with our DFT code's, which are used here."}, "notes": ["Only the nearest neighbours are listed, so longer bonds may be left out."], "caution": "Some of these results are doubtful; see the notes after them.", "structure": {"cell": {"a": 17.788, "b": 9.055, "c": 9.102}, "sites": [["Ba", "4a", 0, 0, 0], ["Ba", "16g", 0.1462, 0.1697, 0.3342], ["Sb", "8d", 0.1987, 0, 0], ["Sb", "8f", 0, 0.1129, 0.6127]], "relaxed_in": "r²SCAN+rVV10", "starting_structure": "a measured one from the Crystallography Open Database"}, "values": {"host_band_gap_eV": 0.79, "stable_charges": [0, -1], "further_charges_may_be_stable": true, "transition_levels": [{"charges": "0/-1", "above_valence_band_eV": 0.16, "below_conduction_band_eV": 0.63}]}, "ground_state": {"method": "r²SCAN+rVV10", "program": "our DFT code", "energy_above_hull_meV_per_atom": 0, "magnetic_order": "none"}, "notes_on_the_results": {"notes": ["Charges from +1 to −1 were calculated, in a supercell of 54 atoms whose images lie 12.8 Å apart. There, at one mean-value k-point, away from Γ, VASP relaxed nine defect structures with PBEsol, and then, with r²SCAN+rVV10, the best at each charge that the defect held. A relaxation stops, often at its first step in the second functional, once it is predicted to gain under 4 meV more in the first or 8 meV in the second, and that gain is counted. One that runs out of steps may have up to 50 meV left. The size correction (after Kumagai and Oba) uses a static permittivity of 18 to 20 by axis. Of two sites it is on the one that is lowest at a charge of −1, by 0.76 eV in PBEsol. Its other charges were started only there, and on another site its levels may differ.", "VASP then ran DD-RSH-CAM on two of the defect's structures and on the perfect cell, with the atoms held. Those are the states that were stable in r²SCAN or might become so, and the hybrid hasn't tested any other charge. The valence-band top is the perfect cell's highest level, moved by r²SCAN's step from its k-point to the true top, and the gap of 0.8 eV is DD-RSH-CAM's by our DFT code. These values leave out spin–orbit coupling, which narrows the ground state's gap by 0.02 eV. DD-RSH-CAM's share of exact exchange falls from 100% at short range to 10% at long range, which is the inverse of the crystal's electronic permittivity, and is half way between at 0.4 Å. Our DFT code then ran each of VASP's DD-RSH-CAM supercells again, with its own PAW files, starting from VASP's spins, and sought no other spin. The hybrid's energies and forces, the potentials for its size corrections and the perfect cell's levels are all our DFT code's. VASP's runs give only the shapes and heights of the defect's orbitals, which decide whether a state counts, and the atoms' shares of the spin.", "As the Fermi level rises through the gap, the defect's charge goes from 0 to −1. (0/−1) lies 0.16 eV above the valence-band top and 0.63 eV below the conduction-band bottom. No positive state was found to be stable in the gap (but no starting structure put a second hole into the first one's distortion).", "Counting from the valence-band top, the study from r²SCAN+rVV10's energies, in HSE06's gap of 0.7 eV, has (0/−1) at 0.13 eV. That puts (0/−1) 0.60 eV below HSE06's conduction-band bottom. That study's energy at a charge of 0 isn't plain r²SCAN's, whose self-interaction tends to spread a carrier. The trapped hole's energy is taken from its orbital, as calculated in the same structure without that carrier.", "At a charge of −1, it has 1 Sb at 2.82 Å, where Sb had 1 Sb at 2.90 Å. At a charge of 0, with one unpaired electron and 59% of the atoms' spin on one Ge, it has 1 Sb at 2.73 Å, where Sb had 1 Sb at 2.90 Å.", "The remaining notes are on the crystal's structure and ground state.", "In r²SCAN+rVV10, a gap as narrow as this crystal's is often half the real one, or less."]}, "run_times": {"this_property": ["Our DFT code, r²SCAN DFPT permittivity and Born charges with their ground state (18 atoms, 36 k-points, further k-points of its own for the field's response): 14 min on 4 vCPUs (Intel Xeon).", "Our DFT code, RPA@r²SCAN dielectric matrix at one q-point with its ground state (18 atoms, 1 k-point, 3,058 empty bands, 100 eV screening cutoff): 2.1 min on 16 vCPUs (AMD EPYC).", "Our DFT code, DD-RSH-CAM single point (18 atoms, 3×3×3 k-mesh): 4.0 min on 32 vCPUs (AMD EPYC).", "Our DFT code, DD-RSH-CAM's screened stand-in single point with band energies (18 atoms, 3×3×3 k-mesh, bands at 6 k-points): 7.5 min on 32 vCPUs (AMD EPYC).", "Our DFT code, r²SCAN single point, 2 runs (18 atoms): 23 s (3×3×3 k-mesh) and 34 s (72 k-points) on 4 vCPUs (Intel Xeon).", "Our DFT code, r²SCAN single point with band energies, 2 runs (18 atoms, 36 k-points): 17 s (bands at 52 k-points) and 17 s (bands at 46 k-points) on 16 vCPUs (AMD EPYC).", "Our DFT code, r²SCAN single point with band energies, 2 runs (18 atoms, 36 k-points): 26 s (bands at 7 k-points) and 2.1 min (bands at 33 k-points) on 4 vCPUs (Intel Xeon).", "Our DFT code, HSE06 single point with band energies (18 atoms, 3×3×3 k-mesh, bands at 5 k-points): 6.2 min on 32 vCPUs (AMD EPYC).", "Our DFT code, r²SCAN single point with band energies (18 atoms, 36 k-points, bands at 4 k-points): 33 s on 4 vCPUs (AMD EPYC).", "Our DFT code, r²SCAN DFPT Γ-point phonons, permittivity and Born charges with their ground state (18 atoms, 36 k-points, further k-points of its own for the field's response): 2.6 min on 16 vCPUs (AMD EPYC).", "pydefect, finite-size charge corrections, 18 runs: 2 to 5 s each on 4 vCPUs (AMD EPYC), summing to 50 s.", "Our DFT code, DD-RSH-CAM single point of a supercell, 3 runs (54 atoms, 1 k-point): from 5.3 min to 19 min (spin-polarised) on 4 vCPUs (Intel Xeon), summing to 31 min.", "Its runs, timed or not, include those on the perfect crystal, and the semilocal search for the defect's structures."]}}